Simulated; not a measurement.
{"formula": "Ba2CaPd4Sn3", "space_group": "P-4m2", "property": "orbital make-up of the electronic states", "method": {"name": "r²SCAN, with Löwdin's projections of the states", "program": "our DFT code", "known_error": "In our tests on 61 crystals, our DFT code and VASP agreed within 0.05 eV on a centre and 1 point on a share nine times in ten, but another choice of orbitals often changes a share by 10 to 60% of itself, and typically moves a centre by 0.1 eV, or by 0.3 for an early metal's d and 0.7 for a metal's p."}, "notes": ["Our DFT code projects the states on free atoms' orbitals, made orthogonal by Löwdin's method, and our own script averages over energy, so counts and shares are approximate.", "A shell's centre is the mean energy of the middle 80% of its filled states, over all its element's atoms, and its marks are the means around their 10% and 90% points. Its count includes its share of the bonds, so a formally empty shell has one too.", "Energies are from the Fermi level, and states are counted down to −12 eV, or −17 for Ba 5p, Sn 5s and Sn 5p. A shell may have gaps between its marks, so its centre is a mean and needn't be a level. Weight in a distant band can pull a mark far out, and the centre too.", "Densities of states are of both spins, and are converged to about 5%, except beside narrow peaks and in dips. Those at the Fermi level are averaged over about 0.1 eV, so beside a steep edge they take in its tail.", "The rest of the states lies in shells that aren't named, such as most elements' outer s, or in no orbital, as between the atoms. Most metals' empty p shells aren't projected on, so their neighbours' counts and shares take in part of that weight.", "The empty d shells of Ba and Ca are projected on for the shares, and not for the counts.", "The d shells of Ba and Ca are wide enough to take in part of the neighbours' states, so their weight at the Fermi level can be too high.", "These states are calculated without spin–orbit coupling, which would split Ba 5p and Sn 5p."], "values": {"filled_shells": {"Ba 5p": {"electrons_per_atom": 6.0, "centre_eV": -13.66, "lower_mark_eV": -13.8, "upper_mark_eV": -13.2}, "Pd 4d": {"electrons_per_atom": 9.5, "centre_eV": -3.01, "lower_mark_eV": -3.9, "upper_mark_eV": -2.1}, "Sn 5s": {"electrons_per_atom": 1.6, "centre_eV": -7.36, "lower_mark_eV": -8.3, "upper_mark_eV": -2.6}, "Sn 5p": {"electrons_per_atom": 3.2, "centre_eV": -2.33, "lower_mark_eV": -4.3, "upper_mark_eV": -0.3}}, "states_at_the_fermi_level_per_eV_per_atom": 0.62, "mean_states_per_eV_per_atom_in_ranges_from_the_fermi_level": {"−1.5 to 0 eV": 0.5, "−0.3 to 0 eV": 0.67, "0 to 0.3 eV": 0.57, "0 to 1.5 eV": 0.49}, "shares_at_the_fermi_level_percent": {"Sn 5p": 40, "Ba 5d": 23, "Pd 4d": 18, "Ca 3d": 6, "Sn 5s": 2, "the rest": 11}, "states_at_the_fermi_level_per_eV_per_atom_of_its_element": {"Ba 5d": 0.71, "Ca 3d": 0.37, "Pd 4d": 0.27, "Sn 5s": 0.045, "Sn 5p": 0.83}}, "structure": {"cell": {"a": 4.75, "c": 11.172}, "sites": [["Ba", "2g", 0, 0.5, 0.2643], ["Ca", "1a", 0, 0, 0], ["Pd", "1c", 0.5, 0.5, 0.5], ["Pd", "1d", 0, 0, 0.5], ["Pd", "2g", 0, 0.5, 0.8581], ["Sn", "1b", 0.5, 0.5, 0], ["Sn", "2g", 0, 0.5, 0.615]], "relaxed_in": "r²SCAN", "starting_structure": "a calculated one from the Alexandria database"}, "ground_state": {"method": "r²SCAN", "program": "our DFT code", "energy_above_hull_meV_per_atom": 40, "magnetic_order": "none"}, "notes_on_the_results": {"notes": ["Within 1.5 eV of the Fermi level the density of states, per eV and atom and averaged over about 0.1 eV, is highest (0.69) at −0.15 eV. Within 1.5 eV of the Fermi level it is lowest (0.27) at −1.25 eV."]}, "run_times": {"this_property": ["Our DFT code, r²SCAN single point with density of states, 2 runs (10 atoms, 256 k-points, 1,176-point k-mesh for the density of states): 38 to 50 s each on 16 vCPUs (AMD EPYC).", "Of these, the runs added for the analysis of the shells (methods run: r²SCAN) used 10 vCPU-minutes.", "Of these, the runs added for the analysis of the Fermi level (methods run: r²SCAN) used 13 vCPU-minutes.", "A calculation may also rest on runs that weren't added for it."]}}